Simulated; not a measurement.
{"title": "A matched pair for the selective deposition of Si₃N₄: Si₂Cl₆, with aniline as the inhibitor, on W(110) and on Si₃N₄", "precursor": "Si₂Cl₆ [hexachlorodisilane]", "inhibitor": "aniline", "co-reactant": "NH₃ [ammonia]", "series": ["Selective deposition: each precursor, after aniline, on two surfaces. The first is bare W(110), and the second is amorphous Si₃N₄ with 4.3 NH₂ and 4.3 NH per nm²"], "method": "Plane-wave PAW DFT, on periodic slabs. Learned potentials quenched any glass and proposed the poses and paths, and r²SCAN+rVV10 refined the lowest, so it gives the structures, bond lengths and charges. The other functionals' energies are single points on those structures, with hybrids only where the slab has a gap. A lower pose or path may exist, and only a few sorts of first reaction were searched. On a layer those were up to three sorts at what is left of the surface, and one attack on the inhibitor.", "known_errors": "Such calculations failed our test of whether they predict a measured selectivity. A kinetic rule, which we fixed beforehand, turned their energies into a call of growth on one surface, on the other, or with no selectivity. It was right for 22 of 50 published cases (44%), where always saying “no selectivity” is right for 25. Of the 25 selective cases it got 6 and had 3 backwards, and it called 9 of the other 25 selective. Where all the functionals agreed it was right for 19 of 38. On 24 further cases it got 11, as does that same guess. This tests the slabs, the energies and that rule together, and says nothing of any one energy's accuracy. The simpler comparisons of rates that are given here weren't tested themselves, and neither they nor the methods' agreement should be read as a forecast of whether or where a film grows. Each surface is one small, ideal patch, which is taken to stay as it is. A rate is that of the most reactive site that was found, however scarce, so a face with few such sites can seem as reactive as one with many. Steps, grain boundaries, dirt, later reactions, the precursor's decomposition in the gas and the growth of nuclei are left out, so a ratio of first steps' rates isn't a film's selectivity. This method's transition states missed our check against measurements: r²SCAN+rVV10 put 18 of 19, mostly of small molecules on silicon and metals, lower against the gas than experiments do, and was off by 0.38 eV on average (76% of their mean size, or 3.7 decades in a rate at 250 °C), and rev-vdW-DF2 by 0.30 eV (59%). A second check judged r²SCAN+rVV10's mean errors by pass marks that we fixed beforehand. Its measurements are mostly of small molecules, and its desorptions mostly of weakly bound ones, near 200 K. The 55 free-energy barriers to desorption from metals were 22% off, mostly too high, which passes, but is no better than guessing one value for all (rev-vdW-DF2 was 30% off, mostly too low, and misses). Without Au and Ag r²SCAN+rVV10's error is 32%, which would miss. The 31 on bare oxides and graphite were 18% off, which passes (rev-vdW-DF2 was 29% off, and misses). The 20 prefactors of desorption were 1.5 decades off, mostly too high, which only just passes, but is no better than guessing one value for all. The 16 free-energy barriers to a first reaction on metals were 26% off, mostly too low, which misses (rev-vdW-DF2 was 26% off, mostly too low, and misses). The 14 free-energy barriers to a layer's decomposition on metals were 51% off, mostly too high, which misses, and is no better than guessing one value for all (rev-vdW-DF2 was 50% off, and misses). The worst was four times too high, in a perfect layer that left its fragments no free site, and 3 more layers gave no value. The 10 chances that a precursor reacts at a collision were 4.2 decades off, too high in 8, which misses, and is no better than guessing one value for all (rev-vdW-DF2 was 4.0 decades off, too high in 8, and misses). About half of those references are our estimates from the dose that saturates a face, whereas the calculation is for its best site. The 12 chances that H₂ or CH₄ reacts at a collision with a metal were 1.6 decades off, too high in 12, which passes (rev-vdW-DF2 was 1.0 decades off, too high in 10, and passes). The 43 full layers' densities were 27% off, which misses. On metals the outcome was right for 42 of 43 molecules that react on heating, and 18 of 27 that leave whole, which misses. Another 5 of its slowest cases hadn't ended. No rate was checked for a precursor of Mo, Ru or Hf, on a native oxide, or for any precursor on a layer. The Si₃N₄ slab isn't in its lowest form. The values here count from the slab as it was prepared, unless they say otherwise.", "definitions": "Energies are electronic ones, in eV, with no zero-point term. A binding energy, a top and a reaction energy count from the surface and the molecule apart, and are negative where they lie lower. A reaction's top is its highest saddle, or what stands in for one, and its products may lie higher still. Its barrier is that top above the whole molecule's bound state, as it's given. No barrier was searched between that state and the gas or a path's start, so the desorption barrier is taken as the binding's size. A reaction's values are those of the site where its path was followed, and its product may lie lower at another. A table of the fastest reaction's rates takes each method's own fastest at each temperature. But on a layer each reaction's way in from the gas was followed too, and gives the top where it's the harder step. A layer's loss counts from the intact layer, with any co-reactant apart. It's that of one of the better-held molecules, so a weaker one may go sooner, and the last ones later. A method that has no value for it is given r²SCAN+rVV10's in the fates. Those and the uptakes are a freshly dosed layer's, before any co-reactant. A star marks what is bound to the surface, and ·H a molecule or ligand that has taken up a hydrogen.", "rates": {"about": "Rates are by transition-state theory, from each named method's energies on r²SCAN+rVV10's structures, with a value for each temperature. The spread is the range of the methods' logarithms. rev-vdW-DF2 and optB88-vdW are close kin, so their agreement shows little. Gases are ideal, with their translation, rigid rotation, symmetry number and spin. Calculated vibrations are r²SCAN+rVV10's harmonic ones, of the whole molecule and of the surface's light atoms that it engages. A small imaginary one counts as real, and any under 50 cm⁻¹ is raised to that. Vibrations from the clean face are r²SCAN+rVV10's harmonic ones for the same sort of state without the inhibitor, so they leave out any entropy that crowding takes. Estimated vibrations come from a rule of ours, which turns a gas's rigid motions into soft vibrations and is fitted to calculated ones, so their prefactors are only typical ones. On 919 calculated states, most of them outside that fit, it misses the free energy's thermal part by 12% on average (about 13-fold in a rate at 280 °C), and by far more with bulky ligands, so it's shifted to match a like calculated state where there is one. Every site is taken to cover 0.2 nm², to match the calculated one, to ignore its neighbours and to trap each molecule that strikes it while it's empty. Desorption follows from that by detailed balance. “At once” marks a constant over kT/h, about 10¹³ s⁻¹, where this theory fails and no spread is given. A reaction's rate is how fast an unreacted site is converted for good, if that were its only reaction. A product can fall back until its by-product leaves, or until a further step uses it up, which is assumed to take a second. Only the time that a site spends unreacted is counted, so a rate can exceed that step's. A reaction with no barrier, whose product lies below the bound molecule, is taken straight from the gas, with no wait as that molecule, so its rate is an upper limit. A layer's group that leaves as a molecule counts as lost only once it's in the gas. An H atom that splits off an arriving molecule on a metal is assumed not to return. The rate includes the wait for a molecule, so it can't exceed the collisions, and methods that all reach that limit may still differ on the barrier. Tunnelling, other conformers and a weakly bound molecule's free gliding are left out, so the spread isn't the whole error. These are single steps on an ideal face, and not rates of growth.", "celsius": [250, 400, 550], "pressures_Pa": {"precursor": 10, "inhibitor": 100, "co-reactant": 100}}, "surfaces": {"W(110)": {"is": "bare W(110)", "work_function_eV": {"r²SCAN+rVV10": 4.99}}, "Si₃N₄": {"is": "amorphous Si₃N₄ with 4.3 NH₂ and 4.3 NH per nm²", "note": "This is one patch of 1.2 nm² of one glass, whose sites differ from each other and from other patches'. Its top has tetrahedra that share an edge, which may be unusually reactive.", "slab's_band_edges_from_the_vacuum_eV": {"r²SCAN+rVV10": {"highest_filled": -4.53, "lowest_empty": -0.76}, "HSE06-D3(BJ)": {"highest_filled": -5.15, "lowest_empty": -0.75}}}}, "precursor_on_the_clean_surfaces": {"W(110)": {"cell": "1.13 nm², 64 atoms before the gas, 3×3 k-points and 510 eV", "doubts": ["Some of these results are doubtful; see the notes after them."], "whole_molecule": {"held_by": "4 bonds between its Cl and the face's W", "shortest_distances_Å": {"its Cl to the face's W": 2.79}, "bader_charge_of_the_bound_molecule_e": -0.29, "binding_energy_eV": {"r²SCAN+rVV10": -0.87, "rev-vdW-DF2": -0.66, "optB88-vdW": -0.69, "spread": "0.21 eV (24%)"}, "vibrations": "calculated", "desorption": {"log10_prefactor_per_second_at_400_C": 16.8, "log10_rate_constant_per_second": {"r²SCAN+rVV10": [9.7, 11.3, 12.3], "rev-vdW-DF2": [11.7, 12.9, "at once"], "optB88-vdW": [11.4, 12.7, "at once"], "spread": [2.0, 1.6, null]}}}, "fastest_reaction_by_r²SCAN+rVV10_at_400_C": {"equation": "Si₂Cl₆ → Si₂Cl₃* + Cl* + Cl* + Cl*, in which further bonds part too", "doubts": ["Some of these results are doubtful; see the notes after them."], "sort": "scission of its Si–Cl bond", "lengths_at_its_top_Å": {"Si–Cl, parting": 2.07}, "reaction_energy_eV": {"r²SCAN+rVV10": -6.22, "rev-vdW-DF2": -5.58, "optB88-vdW": -5.4, "spread": "0.82 eV (13%)"}, "vibrations": "calculated", "log10_prefactor_per_second_at_400_C": 12.3, "notes_on_the_results": {"doubts": ["Bonds other than its own changed too, and the energies include that.", "Its reaction energy is that of a lower form of the product, to which no way was calculated."]}}, "other_reactions": [{"equation": "Si₂Cl₆ → SiCl₃* + SiCl₃*", "r²SCAN+rVV10": {"reaction_energy_eV": -4.35}, "notes_on_the_results": {"doubts": ["No path was found."]}}, {"equation": "Si₂Cl₆ → Si₂Cl₅* + Cl*", "r²SCAN+rVV10": {"reaction_energy_eV": -3.98}}], "notes_on_the_results": {"doubts": ["The search for poses also met a reacted state (Si₂Cl₆ → SiCl* + Cl* + SiCl₂* + Cl* + Cl*) at about -7.5 eV in r²SCAN+rVV10, below the bound molecule and every product on the surface that is given. No path to it is given, so the molecule may be held more firmly than these values and rates suggest."]}}, "Si₃N₄": {"cell": "1.16 nm², 105 atoms before the gas, 1×1 k-points and 510 eV", "doubts": ["Some of these results are doubtful; see the notes after them."], "whole_molecule": {"held_by": "1 bond between its Si and the face's N and 4 hydrogen bonds between its Cl and the face's H", "shortest_distances_Å": {"its Si to the face's N": 1.72, "its Cl to the face's H": 2.25}, "its_most_stretched_bond": "Si–Cl, by 13%", "bader_charge_of_the_bound_molecule_e": -0.1, "binding_energy_eV": {"r²SCAN+rVV10": -1.27, "rev-vdW-DF2": -1.15, "optB88-vdW": -1.36, "HSE06-D3(BJ)": -1.56, "ωB97M-V": -1.38, "spread": "0.41 eV (32%)"}, "vibrations": "calculated", "desorption": {"log10_prefactor_per_second_at_400_C": 19.0, "log10_rate_constant_per_second": {"r²SCAN+rVV10": [8.1, 10.6, 12.1], "rev-vdW-DF2": [9.2, 11.4, 12.8], "optB88-vdW": [7.2, 9.8, 11.5], "HSE06-D3(BJ)": [5.4, 8.4, 10.3], "ωB97M-V": [7.0, 9.7, 11.4], "spread": [3.8, 3.0, 2.5]}}}, "fastest_reaction_by_r²SCAN+rVV10_at_400_C": {"equation": "N–H* + Si₂Cl₆ → N–Si(SiCl₃)Cl₂* + HCl", "sort": "exchange of its Cl with the face's N–H", "lengths_at_its_top_Å": {"N–H, parting": 1.28, "Si–Cl, parting": 2.27, "Si–N, forming": 1.82}, "desorption_barrier_of_the_by_product_eV": {"r²SCAN+rVV10": 0.9, "rev-vdW-DF2": 0.81, "optB88-vdW": 0.85, "HSE06-D3(BJ)": 0.93, "ωB97M-V": 0.88, "spread": "0.12 eV (13%)"}, "vibrations": "calculated", "log10_prefactor_per_second_at_400_C": 12.6, "notes_on_the_results": {"doubts": ["At its path's end the HCl has given its proton to another atom, so its desorption energy includes its forming again."]}}, "other_reactions": [{"equation": "N–H* + Si₂Cl₆ → N–SiCl₃* + SiHCl₃"}], "notes_on_the_results": {"doubts": ["One of the face's protons moved to, or well towards, another atom under the bound molecule. The binding includes that, and no barrier to it was searched for."]}}}, "inhibitor_on_the_clean_surfaces": {"W(110)": {"cell": "1.13 nm², 64 atoms before the gas, 3×3 k-points and 510 eV", "whole_molecule": {"held_by": "10 bonds between its C and the face's W and 1 bond between its N and the face's W", "shortest_distances_Å": {"its C to the face's W": 2.19, "its N to the face's W": 2.28}, "its_most_stretched_bond": "C–C, by 6%", "bader_charge_of_the_bound_molecule_e": -1.12, "binding_energy_eV": {"r²SCAN+rVV10": -3.68, "rev-vdW-DF2": -3.2, "optB88-vdW": -2.91, "spread": "0.77 eV (21%)"}, "vibrations": "calculated", "desorption": {"log10_prefactor_per_second_at_400_C": 19.1, "log10_rate_constant_per_second": {"r²SCAN+rVV10": [-16.1, -8.2, -3.3], "rev-vdW-DF2": [-11.5, -4.6, -0.3], "optB88-vdW": [-8.7, -2.4, 1.5], "spread": [7.4, 5.8, 4.8]}}}, "fastest_reaction_by_r²SCAN+rVV10_at_400_C": {"equation": "aniline → NHPh* + H*, by N–H scission", "doubts": ["Some of these results are doubtful; see the notes after them."], "sort": "scission of its N–H bond", "lengths_at_its_top_Å": {"N–H, parting": 1.38}, "bader_charge_of_the_gas's_atoms_at_its_end_e": -1.82, "vibrations": "calculated", "log10_prefactor_per_second_at_400_C": 13.6, "notes_on_the_results": {"doubts": ["By r²SCAN+rVV10 at 400 °C its H could return within a second, so its rate holds only if that H is carried off.", "Its reaction energy is that of a lower form of the product, to which no way was calculated."]}}, "other_reactions": [{"equation": "aniline → C₆H₆N* + H*, by C–H scission"}]}, "Si₃N₄": {"cell": "1.16 nm², 105 atoms before the gas, 1×1 k-points and 510 eV", "whole_molecule": {"held_by": "1 hydrogen bond between its H and the face's N", "shortest_distances_Å": {"its H to the face's N": 2.11}, "bader_charge_of_the_bound_molecule_e": -0.02, "binding_energy_eV": {"r²SCAN+rVV10": -0.89, "rev-vdW-DF2": -0.82, "optB88-vdW": -0.97, "HSE06-D3(BJ)": -0.98, "ωB97M-V": -0.91, "spread": "0.16 eV (18%)"}, "vibrations": "calculated", "desorption": {"log10_prefactor_per_second_at_400_C": 16.9, "log10_rate_constant_per_second": {"r²SCAN+rVV10": [9.6, 11.3, 12.3], "rev-vdW-DF2": [10.3, 11.8, 12.7], "optB88-vdW": [8.8, 10.6, 11.7], "HSE06-D3(BJ)": [8.8, 10.6, 11.7], "ωB97M-V": [9.4, 11.1, 12.2], "spread": [1.5, 1.2, 1.0]}}}, "fastest_reaction_by_r²SCAN+rVV10_at_400_C": {"equation": "NH₂* + aniline → NHPh* + NH₃", "sort": "condensation of its N–H with the face's N–H group", "lengths_at_its_top_Å": {"N–H, parting": 1.7, "H–N, forming": 1.06, "Si–N, forming": 2.51}, "reaction_energy_with_the_by_product_in_the_gas_eV": {"r²SCAN+rVV10": -0.27, "rev-vdW-DF2": -0.25, "optB88-vdW": -0.33, "HSE06-D3(BJ)": -0.35, "ωB97M-V": -0.32, "spread": "0.10 eV (37%)"}, "desorption_barrier_of_the_by_product_eV": {"r²SCAN+rVV10": 0.51, "rev-vdW-DF2": 0.48, "optB88-vdW": 0.54, "HSE06-D3(BJ)": 0.51, "ωB97M-V": 0.5, "spread": "0.06 eV (12%)"}, "vibrations": "calculated and estimated", "log10_prefactor_per_second_at_400_C": 11.5}, "other_reactions": [{"equation": "aniline → NHPh* + H*, by N–H scission, opening one of the face's Si–N bonds", "notes_on_the_results": {"doubts": ["At 400 °C its product mostly falls back."]}}]}}, "inhibitor_layers": {"W(110)": {"form": "a layer of C₆H₆N from aniline, held by N–W and C–W bonds (aniline → C₆H₆N* + ½ H₂)", "molecules_in_the_cell": 4, "molecules_per_nm2": 2.7, "height_Å": 3.5, "bonds_to_the_face": {"N–W": {"for_each_molecule": 2.0, "mean_Å": 2.21}, "C–W": {"for_each_molecule": 6.0, "mean_Å": 2.4}}, "share_of_the_face_hidden_from_above": 0.9, "widest_opening_from_above_Å": 1.9, "widest_opening_with_one_missing_Å": 4.2, "energy_of_adding_the_first_eV": {"r²SCAN+rVV10": -3.16, "rev-vdW-DF2": -2.84, "optB88-vdW": -2.62, "spread": "0.54 eV (17%)"}, "loss_by_NH₃": {"equation": "C₆H₆N* + NH₃ → aniline + NH₂*", "doubts": ["Some of these results are doubtful; see the notes after them."], "note": "In r²SCAN+rVV10 its top is crossed far faster than this, and the rate is set by the escape of what leaves.", "vibrations": "calculated", "notes_on_the_results": {"doubts": ["This is of NH₃'s binding. The face has rearranged under the bound molecule, in that 1 of its W–C bonds parted. The binding includes that, and no barrier to it was searched for.", "The layer is crowded, in that its weakest molecule gains 1.6 eV less than a lone one in r²SCAN+rVV10. Any one molecule's loss can relieve that, so a fast loss may only thin the layer."]}}}, "Si₃N₄": {"no_layer": "No layer was built, since by r²SCAN+rVV10 the whole molecule leaves within a second even at 100 °C, and no reaction that was found would leave a lasting product within an hour at 1 kPa and up to 400 °C."}}, "precursor_on_a_full_layer": {"W(110)": {"cell": "1.48 nm², with 136 atoms in the slab and its layer, 2×2 k-points and a cutoff of 510 eV", "not_searched": ["The clean face's reaction Si₂Cl₆ → SiCl₃* + SiCl₃* wasn't searched here."], "whole_molecule": {"held_by": "no bond or hydrogen bond, going by distances", "shortest_distances_Å": {"its Cl to an inhibitor's H": 2.81}, "height_of_its_Si_above_the_undisturbed_layer's_highest_heavy_atom_Å": 1.1, "bader_charge_of_the_bound_molecule_e": -0.02, "binding_energy_eV": {"r²SCAN+rVV10": -0.69, "rev-vdW-DF2": -0.62, "optB88-vdW": -0.84, "spread": "0.22 eV (32%)"}, "vibrations": "estimated", "desorption": {"log10_prefactor_per_second_at_400_C": 16.9, "log10_rate_constant_per_second": {"r²SCAN+rVV10": [11.6, 12.8, "at once"], "rev-vdW-DF2": [12.3, "at once", "at once"], "optB88-vdW": [10.2, 11.7, 12.6], "spread": [2.1, null, null]}}}, "other_reactions": [{"equation": "[C₆H₆N]* + Si₂Cl₆ → Cl* + [C₆H₆N]Si(SiCl₃)Cl₂*, where the inhibitor's group is in square brackets", "doubts": ["Some of these results are doubtful; see the notes after them."], "r²SCAN+rVV10": {"reaction_energy_eV": -1.47}, "notes_on_the_results": {"doubts": ["At 400 °C its product mostly falls back.", "Its saddle wasn't followed down to the reactants and the products.", "Its product is a lower form that another search met, perhaps at another place, and no path to that form was searched."]}}]}}, "precursor_on_a_layer_with_one_molecule_missing": {"W(110)": {"cell": "1.48 nm², with 123 atoms in the slab and its layer, 2×2 k-points and a cutoff of 510 eV", "not_searched": ["No further reaction was searched, since in the learned potential the precursor reacts freely with the face itself."], "whole_molecule": {"held_by": "no bond or hydrogen bond, going by distances", "shortest_distances_Å": {"its Cl to the face's W": 3.16}, "height_of_its_Si_above_the_undisturbed_layer's_highest_heavy_atom_Å": 2.0, "bader_charge_of_the_bound_molecule_e": -0.13, "binding_energy_eV": {"r²SCAN+rVV10": -0.81, "rev-vdW-DF2": -0.7, "optB88-vdW": -0.91, "spread": "0.21 eV (26%)"}, "vibrations": "estimated", "desorption": {"log10_prefactor_per_second_at_400_C": 16.9, "log10_rate_constant_per_second": {"r²SCAN+rVV10": [10.5, 11.9, 12.8], "rev-vdW-DF2": [11.5, 12.8, "at once"], "optB88-vdW": [9.5, 11.2, 12.2], "spread": [2.0, 1.6, null]}}}, "fastest_reaction_by_r²SCAN+rVV10_at_400_C": {"equation": "Si₂Cl₆ → its products* (Si–Cl parted)", "doubts": ["Some of these results are doubtful; see the notes after them."], "sort": "the reaction of a pose as DFT relaxed it", "reaction_energy_eV": {"r²SCAN+rVV10": -3.44, "rev-vdW-DF2": -3.13, "optB88-vdW": -3.09, "spread": "0.35 eV (10%)"}, "vibrations": "estimated", "notes_on_the_results": {"doubts": ["No barrier was found on the path to its product, so its rate is an upper limit.", "That nothing hinders its way from the gas is the learned potential's finding alone."]}}, "other_reactions": [{"equation": "Si₂Cl₆ → Si(SiCl₃)Cl₂* + Cl*, where the product has changes beyond this equation (1 more Cl parted from the Si)", "doubts": ["Some of these results are doubtful; see the notes after them."], "r²SCAN+rVV10": {"reaction_energy_eV": -3.36}, "notes_on_the_results": {"doubts": ["Other bonds changed too, or an inhibitor was pushed up, and the energies include that."]}}]}}, "comparison": {"about": "These are calculated steps on ideal slabs, and no forecast of whether or where a film grows, even where the methods agree. A rule that we built on such steps called 22 of 50 published cases of selective deposition rightly (44%), where always saying “no selectivity” gets 25. What follows comes from the same states as the rates above. The precursor's uptake is how often an empty site gains it for at least a second. Where the bound molecule stays that long, every collision is assumed to count, less any that a calculated saddle before that state turns back. Otherwise it's the collisions times the chance of its likeliest reaction that leaves its central atom there. It has a range where a product can fall back or carry that atom off, or where the whole molecule, if it ignored its neighbours, would fill most sites but leaves within a second, as the further step that uses that state up takes a second or no time. Where r²SCAN+rVV10 has a by-product leave within that second, its calculated exit is the further step, and gives no range. By our own criterion the inhibitor stays where a lone molecule takes the layer's form within 100 s at 100 Pa, and then can't return to the gas within a second. A form that loses an H to a metal, or an acidic one to a bare metallic nitride's N or a metal's adsorbed O (whose hop to the metal is assumed), stays instead unless it's over 0.2 eV uphill in free energy, with that H adsorbed or gone as H₂ at 0.1 Pa, and always where we lack the H's energy. The layer is then taken to be complete, unless heat removes one of its molecules, or takes one over the top of a scission on a metal (other than a β hydrogen's), within a second, which may only thin it, and the precursor then has no rate. Nor has it where a form that wouldn't last crosses such a top, or loses one of two fragments other than H, sooner than it returns to the gas. Otherwise, where no form stays the surface is taken to be clean, though a few molecules may still break there, and where only another form does, whose layer wasn't calculated, the precursor has no rate. A layer is full by our own cut-off on what a further molecule gains, and a missing molecule's site is as it was before the inhibitor came. Further bonds, cross-links and reactions of a molecule's leftover ligands are left out, and only a few sorts of loss were searched. A form that has given off a by-product is assumed not to return, though on a hydroxylated oxide it might, by taking a neighbouring OH's proton.", "the_inhibitor's_fate": {"W(110)": {"note": "These leave out its decomposition, which has no calculated rate.", "r²SCAN+rVV10": ["stays unless it decomposes", "stays unless it decomposes", "stays unless it decomposes"], "rev-vdW-DF2": ["stays unless it decomposes", "stays unless it decomposes", "stays unless it decomposes"], "optB88-vdW": ["stays unless it decomposes", "stays unless it decomposes", "stays unless it decomposes"]}, "Si₃N₄": {"r²SCAN+rVV10": ["reacts too slowly to stay", "reacts too slowly to stay", "reacts too slowly to stay"], "rev-vdW-DF2": ["reacts too slowly to stay", "reacts too slowly to stay", "reacts too slowly to stay"], "optB88-vdW": ["reacts too slowly to stay", "reacts too slowly to stay", "reacts too slowly to stay"], "HSE06-D3(BJ)": ["reacts too slowly to stay", "reacts too slowly to stay", "reacts too slowly to stay"], "ωB97M-V": ["reacts too slowly to stay", "reacts too slowly to stay", "reacts too slowly to stay"]}}, "log10_of_the_precursor's_uptake_on_W(110)_over_that_on_Si₃N₄": {"without the inhibitor": {"r²SCAN+rVV10": [1.6, 2.5, 2.6], "rev-vdW-DF2": [2.0, 2.1, 2.1], "optB88-vdW": [0.5, 0.9, 1.0], "spread": [1.5, 1.6, 1.6]}}, "at_400_C": {"the inhibitor": "By r²SCAN+rVV10, on W(110) the inhibitor stays unless it decomposes, and on Si₃N₄ it reacts too slowly to stay. On W(110) no rate is given for the layer's loss by heat.", "without the inhibitor": "By r²SCAN+rVV10, on W(110) the precursor is taken up by reacting (Si₂Cl₆ → Si₂Cl₃* + Cl* + Cl* + Cl*, in which further bonds part too), at about 10^4 s⁻¹. On Si₃N₄ the precursor is taken up by reacting (N–H* + Si₂Cl₆ → N–Si(SiCl₃)Cl₂* + HCl), at about 10^1 s⁻¹. On Si₃N₄ part of that reaction's way has no calculated top, so the rate may be too high. Its calculated uptake is at least tenfold faster on W(110) by r²SCAN+rVV10 and rev-vdW-DF2, but within tenfold on the two by optB88-vdW. It's over 1 s⁻¹ on both by all 3 methods."}}, "run_times": {"about": "Measured hours of all the calculations that this pair draws on, most of which other records share. A card is a GPU.", "programs": ["dft", "dft", "PET-MAD-S 1.6.0", "simple-dftd3 1.7"], "r²SCAN+rVV10": {"core_hours": 992.77}, "rev-vdW-DF2": {"core_hours": 108.99}, "optB88-vdW": {"core_hours": 133.85}, "HSE06-D3(BJ)": {"core_hours": 0.18, "card_hours": 0.09}, "ωB97M-V": {"core_hours": 0.5, "card_hours": 0.16}, "searches, and other runs": {"core_hours": 417.29, "card_hours": 0.24}}}